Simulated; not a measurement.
{"formula": "WNi3Pt12", "space_group": "P4/mmm", "property": "electric field gradients and quadrupole couplings", "method": {"name": "r²SCAN", "program": "our DFT code", "known_error": "These runs use our DFT code's usual PAW data, as the ground state did."}, "notes": ["The gradients are for atoms at rest. Vzz is the tensor's principal value of largest size. A coupling is the size of eQVzz/h, for the isotope's tabulated quadrupole moment Q (Stone, IAEA, INDC(NDS)-0833, 2021). A site's number counts its element's sites in the structure's order.", "Spin–orbit coupling is left out, which can move the gradients at and beside W and Pt. In our tests it moved some heavy elements' by next to nothing, and Bi's in Bi₂Se₃ by over half.", "The gradients are those of the magnetic state, whose order, uneven filling of the orbitals or slight distortion can give a site a gradient or an asymmetry that the structure's symmetry forbids. Where it makes a site's atoms differ, the largest is given. An NQR line leaves out the hyperfine field of that order, which would split it.", "The remaining notes are on the crystal's structure and ground state.", "r²SCAN can give a metal moments that are too large, or that the real one lacks, and can choose the wrong order."], "caution": "Some of these results are doubtful; see the notes after them.", "values": {"sites": {"W": {"Vzz_1e21_V_per_m2": 1.21, "asymmetry": 0.0}, "Ni1": {"Vzz_1e21_V_per_m2": 4.68, "asymmetry": 0.0, "isotope": "61Ni", "quadrupole_coupling_size_MHz": 18.3, "highest_NQR_line_MHz": 9.17}, "Ni2": {"Vzz_1e21_V_per_m2": -12.0, "asymmetry": 0.0, "isotope": "61Ni", "quadrupole_coupling_size_MHz": 47.2, "highest_NQR_line_MHz": 23.6}, "Pt1": {"Vzz_1e21_V_per_m2": -4.65, "asymmetry": 0.0, "Vzz_axis": "along c"}, "Pt2": {"Vzz_1e21_V_per_m2": -2.11, "asymmetry": 0.0, "Vzz_axis": "along c"}, "Pt3": {"Vzz_1e21_V_per_m2": -2.23, "asymmetry": 0.0, "Vzz_axis": "along c"}, "Pt4": {"Vzz_1e21_V_per_m2": -4.81, "asymmetry": 0.22, "Vzz_axis": "at right angles to c"}, "Pt5": {"Vzz_1e21_V_per_m2": -2.6, "asymmetry": 0.42, "Vzz_axis": "at right angles to c"}}}, "structure": {"cell": {"a": 3.888, "c": 15.405}, "sites": [["W", "1a", 0, 0, 0], ["Ni", "1b", 0, 0, 0.5], ["Ni", "2g", 0, 0, 0.2548], ["Pt", "1c", 0.5, 0.5, 0], ["Pt", "1d", 0.5, 0.5, 0.5], ["Pt", "2h", 0.5, 0.5, 0.2521], ["Pt", "4i", 0, 0.5, 0.1255], ["Pt", "4i", 0, 0.5, 0.3767]], "relaxed_in": "r²SCAN", "starting_structure": "a calculated one from the Alexandria database"}, "ground_state": {"method": "r²SCAN", "program": "our DFT code", "energy_above_hull_meV_per_atom": 40, "magnetic_order": "antiferromagnetic"}, "notes_on_the_results": {"notes": ["At Pt1, a coarser mesh of k-points changes the gradient by 5%.", "At Pt3, a coarser mesh of k-points changes the gradient by 9%.", "At Pt5, a coarser mesh of k-points changes the gradient by 9%.", "By Löwdin's projections in our DFT code, Pt1's d orbitals hold 8.89 electrons, and dxy + dx²−y² − (dxz + dyz)/2 − dz² is −0.08, with z along the axis of Vzz; Pt4's d orbitals hold 8.92 electrons, and dxy + dx²−y² − (dxz + dyz)/2 − dz² is 0.00, with z along the axis of Vzz; Pt5's d orbitals hold 8.97 electrons, and dxy + dx²−y² − (dxz + dyz)/2 − dz² is +0.10, with z along the axis of Vzz. These counts move charge from anions to cations, so they compare only between sites with like neighbours, and to about 0.03 electron. A positive imbalance makes Vzz more positive, but uneven p orbitals, which aren't counted, often outweigh it.", "The gradient at Pt1, Pt2, Pt3, Pt4 and Pt5 is what is left of large parts that cancel.", "The gradient at Ni1 and Ni2 is less sure than the known error says. In our repeats of gradients over 0.3 × 10²¹ V/m² that passed our other checks, our DFT code's and VASP's sizes differed by over a quarter at 17 of 48 sites of Ni, against 4% of the sites of most other elements.", "At W, Ni1 and Ni2, a coarser mesh of k-points may change the gradient by up to a quarter, or by 0.04 × 10²¹ V/m² where it is small.", "We haven't compared a gradient at W, Pt1, Pt2, Pt3, Pt4 and Pt5 with measurement, so the known error doesn't cover it."]}, "run_times": {"this_property": ["Our DFT code, r²SCAN single point with electric field gradients (32 atoms, 256 k-points, spin-polarised): 5.1 min on 16 vCPUs (Intel Xeon).", "Our DFT code, r²SCAN single point with electric field gradients on a coarser k-mesh as a check (32 atoms, 128 k-points, spin-polarised): 2.3 min on 16 vCPUs (Intel Xeon).", "Our DFT code, r²SCAN single point (32 atoms, 432 k-points, spin-polarised): 8.8 min on 16 vCPUs (Intel Xeon).", "Together these used 4.3 vCPU-hours."]}}